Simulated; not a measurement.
{"formula": "KTcO4", "space_group": "I4_1/a", "property": "point defect", "of": {"defect": "interstitial O"}, "method": {"name": "r²SCAN supercell at one k-point, searched from several starting structures in PBEsol, corrected for its size, and set against HSE06's band edges", "program": "VASP 6.6.1, with our DFT code for the band edges and the permittivity, and pydefect 0.10.1 for the correction"}, "notes": ["Charges from +4 to −2 were calculated, in a supercell of 60 atoms whose images lie 10.9 Å apart. There, at one mean-value k-point, away from Γ, VASP relaxed 22 defect structures with PBEsol, and then, with r²SCAN, the best at each charge that the defect held. A relaxation stops, often at its first step in the second functional, once it is predicted to gain under 4 meV more in the first or 8 meV in the second, and that gain is counted. One that runs out of steps may have up to 50 meV left. The size correction (after Kumagai and Oba) uses a static permittivity of 4.8 to 5.6 by axis.", "Each charge's spin was chosen at a k-point that splits degenerate levels, and in PBEsol unless another came close there, so a higher one may be the true one. Only its likeliest places were calculated, so a lower one may have been missed. Only the nearest neighbours are listed, so longer bonds may be left out.", "The remaining notes are on the crystal's structure and ground state.", "The gap in r²SCAN is typically 20 to 30% too narrow, by our tests."], "caution": "Some of these results are doubtful; see the notes after them.", "structure": {"origin_choice": 2, "cell": {"a": 5.657, "c": 12.62}, "sites": [["K", "4a", 0, 0.25, 0.125], ["Tc", "4b", 0, 0.25, 0.625], ["O", "16f", 0.1198, 0.0314, 0.7024]], "relaxed_in": "r²SCAN", "starting_structure": "a calculated one from the Materials Project"}, "values": {"stable_charges": null, "transition_levels": null, "formation_energy_with_fermi_level_at_valence_band_top_eV": null, "formation_energy_with_fermi_level_in_mid_gap_eV": null}, "ground_state": {"method": "r²SCAN", "program": "our DFT code", "energy_above_hull_meV_per_atom": 0, "magnetic_order": "none"}, "notes_on_the_results": {"notes": ["The band edges are HSE06's, by our DFT code, 4.8 eV apart. Aligned by the mean electrostatic potential, HSE06's valence-band top lies 0.70 eV below r²SCAN's, and its conduction-band bottom 0.35 eV above r²SCAN's, whose gap is 3.72 eV with the supercell's settings. Unless it is said below, a deep level stays put while those edges move, so its depth changes by that edge's shift.", "The defect's levels aren't settled, since at a charge of +4 and +3 the whole cell rearranged. Started from the same rearrangement, the perfect supercell gains nothing that matters in PBEsol, so the rearrangement is the defect's own, and reaches too far for this cell.", "The study goes on without counting those runs of the defect, so none of the numbers below is settled. That leaves no calculated state at a charge of +4 and +3, though one there may be stable. It may lie far lower, so any formation energy below may be far too high, and any charge beyond those that were calculated is a guess. As the Fermi level rises through the gap, the defect's charge goes from +2 to +1, then 0, then −1. (+2/+1) lies 0.11 eV above the valence-band top and 4.66 eV below the conduction-band bottom. (+1/0) lies 1.33 eV above the valence-band top and 3.44 eV below the conduction-band bottom. (0/−1) lies 4.06 eV above the valence-band top and 0.71 eV below the conduction-band bottom.", "At a charge of −1, with one unpaired electron and 88% of the atoms' spin on two O, it has 1 Tc at 1.89 Å, 1 O at 2.07 Å and 1 K at 2.72 Å, and one O atom has moved 0.9 Å away from it. At a charge of 0, it has 1 O at 1.51 Å, and one O atom has moved 0.8 Å away from it. At a charge of +1, with one unpaired electron and 83% of the atoms' spin on two O, it has 1 O at 1.36 Å. At a charge of +2, it has 2 O at 1.46 to 1.49 Å, and 2 O atoms have moved 1.0 to 1.1 Å towards it.", "Formation energy, not settled: 2.69 eV with the Fermi level in mid-gap (1.25 eV at the valence-band top and 1.98 eV at the conduction-band bottom), under the conditions of growth that favour the defect most, with a chemical potential, counted from the element at 0 K, of −1.10 eV for O, in equilibrium with O₂ gas at 1000 K and 1 bar. Under the conditions that favour it least, it costs 0.93 eV more.", "At a charge of +1 the defect can capture an electron from the conduction-band bottom, which frees 3.44 eV. Its luminescence isn't settled, since its levels aren't, so these numbers are only for information. The atoms then move, by 4.8 amu^½ Å in mass-weighted distance, and give 1.22 eV to phonons, so the emission peaks at 2.22 eV. Of that relaxation, 0.35 eV is the correction for the cell's size, mostly for the ions' polarisation beyond it. The motion and its forces are only those within the cell. By the forces that set off that motion, the phonons' mean energy is 75 meV, and so the Huang–Rhys factor is 16. That makes the band 0.71 eV wide at half its height in the cold, and 0.75 eV at 300 K. The two states' parabolas cross 1.0 eV up, which is the classical barrier to capture without light. Any error in HSE06's gap passes into these energies.", "At a charge of +4 and +3 at least one starting structure didn't settle, or rearranged the whole cell, and is left out. That near the valence-band top, and at so high a charge, (+2/+1) may not lie in the gap at all, given the error of the correction for the cell's size. Not every starting structure settled in the search for a distortion that traps a hole at a charge of −2, so a lower state at a charge of −1 may have been missed.", "These further numbers aren't settled. States at a charge of +4 and +3 aren't counted, since the whole cell rearranged. If they are counted, then by r²SCAN's own states, at +4, +3, +2, +1, 0, −1 and −2, (+3/+1) lies 0.19 eV above the valence-band top, and the uncounted state at a charge of +4 misses being stable by 0.95 eV. At a charge of −1 the search for a trapped hole found one that is bound by 4.74 eV, but its level reached the gap's other edge, where this method can't follow it.", "The remaining notes are on the crystal's structure and ground state.", "Learned potentials relaxed some other structures of this formula and put them higher, and DFT didn't calculate them, so one may still be lower."], "on_the_method": {"known_error": "This sort of defect wasn't checked systematically, but donors' levels deeper than 0.1 eV were 0.4 eV from measured ones on average, and anion vacancies' 0.6 eV; formation energies were 0.5 eV off for Schottky and Frenkel pairs, nearly all in halides, and a like calculation of neutral oxygen vacancies was 0.8 eV off."}}, "run_times": {"this_property": ["Our DFT code, r²SCAN single point (12 atoms, 4×4×4 k-mesh): 7 s on 4 vCPUs (AMD EPYC).", "Our DFT code, HSE06 single point (12 atoms, 32 k-points): 39 s on 16 vCPUs (AMD EPYC).", "Our DFT code, r²SCAN single point with band energies (12 atoms, 5×5×5 k-mesh, bands at 4 k-points): 7 s on 4 vCPUs (AMD EPYC).", "Our DFT code, r²SCAN DFPT Γ-point phonons, permittivity and Born charges with their ground state (12 atoms, 4×4×4 k-mesh, further k-points of its own for the field's response): 20 s on 16 vCPUs (AMD EPYC).", "pydefect, finite-size charge corrections, 34 runs: 2 to 4 s each on 4 vCPUs, summing to 85 s.", "Its runs, timed or not, include those on the perfect crystal, and any on an element, but not those behind its hull of competing phases."]}}